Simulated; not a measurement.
{"formula": "AgBiPdSe3", "space_group": "P2_12_12_1", "property": "spin–orbit splittings at the band edges", "method": {"name": "r²SCAN with spin–orbit coupling", "program": "dft", "known_error": "In our tests on 11 semiconductors with no atom heavier than tellurium, r²SCAN's split-off energies were typically 5% under the measured ones (in Carrier and Wei, arXiv:cond-mat/0403409), while its gaps are usually too narrow, and its spin splittings have had only one test against measurement (Sakano et al., arXiv:1205.3005)."}, "notes": ["The bands, and so the gap, were made self-consistent with spin–orbit coupling, with no atom moved.", "Coordinates of k are in the reciprocal axes of the conventional cell.", "The remaining notes are on the crystal's structure and ground state.", "r²SCAN+rVV10 puts Cu's and Ag's filled d levels too high, so such a compound's gap is typically 0.6 to 1.1 eV too narrow, and can close.", "With spin–orbit coupling a gap in r²SCAN+rVV10 is usually too narrow, so it needn't be nearer the real one than the gap without."], "caution": "The crystal's structure or ground state is in some doubt; see the notes after the results.", "values": {"r²SCAN_gap_without_the_coupling_eV": 0.68, "r²SCAN_gap_with_the_coupling_eV": 0.56, "valence_top_at": "near k = (0.37, 0.21, 0)", "conduction_bottom_at": "near k = (0, 0, 0.27)", "valence_spin_splitting_meV": 27, "conduction_spin_splitting_meV": 110}, "structure": {"cell": {"a": 4.619, "b": 8.409, "c": 14.531}, "sites": [["Ag", "4a", 0.0409, 0.1836, 0.4483], ["Bi", "4a", 0.1005, 0.1765, 0.126], ["Pd", "4a", 0.0147, 0.595, 0.7432], ["Se", "4a", 0.187, 0.0982, 0.9165], ["Se", "4a", 0.2558, 0.3386, 0.7114], ["Se", "4a", 0.1799, 0.5606, 0.9012]], "relaxed_in": "r²SCAN+rVV10", "starting_structure": "a calculated one from the Open Quantum Materials Database"}, "ground_state": {"method": "r²SCAN+rVV10", "program": "dft", "energy_above_hull_meV_per_atom": 31, "magnetic_order": "none"}, "notes_on_the_results": {"notes": ["Without the coupling, neither edge is a threefold level that lies clear of the other bands, so no split-off energy is given.", "Spins at the valence edge: the band's two branches lie 27 meV apart. The edge is a valley away from the k-points at which time reversal makes them meet, so it has no linear coefficient.", "Spins at the conduction edge: the band's two branches lie 105 meV apart. The edge lies 0.099 Å⁻¹ from the zone-boundary point k = (0, 0, 0.5), where time reversal makes them meet, and 149 meV lower than the band there. That is more than the splitting, so the edge has been moved by something else, and no linear coefficient describes it.", "The remaining notes are on the crystal's structure and ground state.", "The crystal's relaxation moved far from the starting structure.", "The ground state's band edges weren't searched for again with spin–orbit coupling, so its gap with that may be too wide."]}, "run_times": {"this_property": ["r²SCAN single point (24 atoms, 16 k-points): 47 s on 4 vCPUs (Intel Xeon).", "r²SCAN single point (24 atoms, 72 k-points): 19 s on 16 vCPUs (AMD EPYC).", "r²SCAN single point with band energies, 3 runs (24 atoms, 48 k-points): from 14 s (bands at 7 k-points) to 39 s (bands at 80 k-points) on 16 vCPUs (AMD EPYC), summing to 87 s.", "r²SCAN+SOC single point with band energies (24 atoms, 24 k-points, with a search for the band edges over many further k-points): 3.3 min on 16 vCPUs (AMD EPYC).", "Together these used 84 vCPU-minutes."]}}